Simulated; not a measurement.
{"formula": "Cs2KVOF5", "space_group": "I4mm", "property": "magnetic ground state among collinear orders", "method": {"name": "r²SCAN+U (U = 1 eV on V)", "program": "dft", "known_error": "On oxides and halides with a U in our tests, it told rightly whether a magnet has a net moment or is an antiferromagnet in 158 of 184, missed measured ordered moments by 0.3 μB on average, and gave an order to 10 of 11 that really have none. Its competing phases and elements may have used any of our builds. Put on one zero, their energies agreed within 0.13 meV per atom in nine of ten, but about one magnetic run in fifty ended in another state."}, "notes": ["The moments are spins alone, and a site's is that within a sphere whose radius is about 0.4 of its atom's shortest bond.", "In our tests on five chlorides and bromides, the gap in r²SCAN with a U was up to 1.5 eV too narrow. We have tested no fluoride, whose gap may be several eV too narrow.", "A U can give moments to a compound with one d electron that really has none, as it does the metal SrVO₃, and VO₂, whose ions really pair."], "caution": "Some of these results are doubtful; see the notes after them.", "structure": {"cell": {"a": 6.393, "c": 8.948}, "sites": [["Cs", "4b", 0, 0.5, 0], ["K", "2a", 0, 0, 0.2488], ["V", "2a", 0, 0, 0.7353], ["O", "2a", 0, 0, 0.5516], ["F", "2a", 0, 0, 0.9619], ["F", "8c", 0.2143, 0.2143, 0.758]], "relaxed_in": "r²SCAN+U (U = 1 eV on V)", "starting_structure": "a calculated one from the Open Quantum Materials Database"}, "values": {"magnetic_order": "ferromagnetic", "kind_of_order_is_decided_in_this_method": false, "net_moment_μB_per_formula_unit": 1.0, "magnetisation_T": 0.064, "site_moments_μB": {"V": 0.75, "O": -0.11}, "list_of_orders": [{"order": "spins opposed in half of the V–V pairs at 6.36 Å and all at 6.39 Å", "energy_meV_per_magnetic_atom": -0.1}, {"order": "spins opposed in half of the V–V pairs at 6.36 Å and half at 6.39 Å", "energy_meV_per_magnetic_atom": 0.0}, {"order": "parallel spins", "energy_meV_per_magnetic_atom": 0}, {"order": "spins opposed in all of the V–V pairs at 6.36 Å and none at 6.39 Å", "energy_meV_per_magnetic_atom": 0.0}]}, "ground_state": {"method": "r²SCAN+U", "program": "dft", "energy_above_hull_meV_per_atom": 0}, "notes_on_the_results": {"notes": ["By their coarse meshes of k-points, the list's energies can be several meV off.", "The lowest orders that were compared lie within 1 meV per magnetic atom of each other, so in this method the crystal would order only below about 10 K, if at all, unless other pairs of spins couple more strongly.", "The magnetic order is undecided, since the lowest states are too close to rank with confidence. One of them has opposed spins and no net moment, and the values are for another.", "No state is clearly lower than this one, of those found from five collinear starts. The list's distances and energies, per V, are from rougher runs with fewer k-points, on the structure relaxed from parallel spins. With the full k-points, and relaxed only where that promised a gain, the best other state lies 0.1 meV per V lower. That is so slight that parallel spins are shown by convention. The gap depends on the order: in r²SCAN+U and on the same k-points, another state, with opposed spins and no net moment, has a gap that is 0.08 eV wider. The list leaves out the state without moments, which lies at +966.", "The electrons with a U may settle in several states, and this is the lowest that a search found in this cell."]}}